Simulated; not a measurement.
{"material": "Ti₅Ge₃ on 4H-SiC(000-1)", "family": "contacts to silicon carbide", "design": {"semiconductor": "4H-SiC", "face": "(000-1)", "contact": "Ti5Ge3"}, "name": "Ti₅Ge₃ on 4H-SiC(000-1)", "semiconductor": "4H-SiC", "semiconductor_face": "(000-1)", "contact": "Ti5Ge3", "contact_structure": "Mn₅Si₃ type", "contact_space_group": "P6_3/mcm", "spin": "none, so any magnetic order is left out", "terminating_element": null, "segregated_element": null, "method": "Periodic cells of alternating semiconductor and contact, each with two interfaces and its own orientation of the contact, which takes the strain. The learned potential PET-MAD chose each cell's endings and arrangement. Our DFT code then relaxed all but the semiconductor's middle in r²SCAN (PAW, 480 eV). A barrier joins r²SCAN's Fermi level to the bulk's HSE06 band edges through the electrostatic potential in that middle, with spin–orbit coupling in the valence edge. It is the named face's, and the interface energy is the mean of that face's and the opposite one's. The interface energy is against the bulk semiconductor and the strained contact, whose strain energy is the learned potential's, at the chemical potentials given, which are in the middle of any range that is left free, and against the pure element for any added atoms. That with no reservoir has each cell at the potentials that favour it least, of those that the two crystals allow. A relaxation has settled once its forces are under 0.12 eV/Å and the next step promises under 0.03 eV, or once they are under 0.35 eV/Å and two steps have gained under 0.03 eV.", "check_against_measurements": {"summary": "This method failed its comparison with measurements on such contacts. Against 8 published barriers of cleanly laid or reacted contacts on bare 6H-SiC, it was 0.39 eV off (root mean square), and 0.18 eV too high on average. Seven more, on oxygen-covered 3C-SiC, were 0.71 eV too low. Over all 15, the difference between two contacts was 0.51 eV off, which is worse than the 0.41 eV of predicting none, and had the right sign in only 12 of 23 pairs that differ by 0.2 eV or more. Most compounds, and interface energies, are unchecked. The calculated gaps are 0.11 to 0.14 eV under the measured ones in Hara's thesis (Kyoto University). So these values are this method's, and aren't known to be a real contact's.", "properties": {}}, "notes": ["with one cell, the barrier is that of the arrangement found, and another search could give a different one", "on this polar face the barrier is rough, as the potential's slope in the semiconductor's middle is followed in a straight line to the face", "every interface is clean and at 0 K; the search lets the outer 3 to 4 Å of each crystal mix, which for a reactive metal can take up most or all of the contact, as that may be only 11 Å thick", "the search is short and can miss the lowest arrangement, and the barriers have no image lowering or band bending", "the k-mesh is shifted to leave out the zone's centre, so states at a band's very edge aren't sampled; a negative barrier means that the Fermi level lies in the band, and its size is rough", "VASP supplied the band edges' small steps from the k-mesh to the true extrema, and the spin–orbit shift", "the search could add or remove outer atoms, so the element that meets the contact needn't be the one that usually ends this face"], "electron_barrier_eV": 1.54, "hole_barrier_eV": 1.6, "hse06_band_gap_eV": 3.14, "interface_energy_J_per_m2": 1.94, "interface_energy_with_no_reservoir_J_per_m2": 2.5, "values_are": "means over the cells", "cells_without_a_result": 0, "barrier_standard_error_eV": 0.27, "barrier_standard_error_is": "from the 0.27 eV by which such a contact's cells usually scatter", "chemical_potentials_against_the_elements_eV": {"Si": -0.36, "C": -0.36, "Ti": -0.61, "Ge": -1.01}, "cells": [{"contact_face": "(11-20)", "contact_strains_percent": [2.5, -5.9], "area_angstrom2": 65.5, "formula": "C73Ge18Si72Ti37", "electron_barrier_eV": 1.54, "hole_barrier_eV": 1.6, "interface_energy_J_per_m2": 1.94, "rough_electron_barrier_at_the_opposite_face_eV": 0.89, "k_mesh": [6, 2, 1], "largest_force_eV_per_angstrom": 0.085, "relaxation_settled": true, "thickest_mixed_layer_angstrom": 1.3, "contact_atoms": 55, "contact_atoms_over_3.6_angstrom_from_the_semiconductors": 33, "structure_from_the_learned_potential": {"lattice_angstrom": [[4.614, 2.664, 0.0], [-6.152, 10.655, 0.0], [0.105, -1.739, 36.292]], "species": ["Ti", "Ti", "Ge", "Ge", "Ge", "Ti", "Ge", "Ge", "Ge", "Ti", "Ti", "Ti", "Ti", "Ti", "Ti", "Ti", "Si", "Si", "Si", "Si", "Si", "Si", "Si", "Si", "C", "C", "C", "C", "C", "C", "C", "C", "Si", "Si", "Si", "Si", "Si", "Si", "Si", "Si", "C", "C", "C", "C", "C", "C", "C", "C", "Si", "Si", "Si", "Si", "Si", "Si", "Si", "Si", "C", "C", "C", "C", "C", "C", "C", "C", "Si", "Si", "Si", "Si", "Si", "Si", "Si", "Si", "C", "C", "C", "C", "C", "C", "C", "C", "Si", "Si", "Si", "Si", "Si", "Si", "Si", "Si", "C", "C", "C", "C", "C", "C", "C", "C", "Si", "Si", "Si", "Si", "Si", "Si", "Si", "Si", "C", "C", "C", "C", "C", "C", "C", "C", "Si", "Si", "Si", "Si", "Si", "Si", "Si", "Si", "C", "C", "C", "C", "C", "C", "C", "C", "Si", "Si", "Si", "Si", "Si", "Si", "Si", "Si", "C", "C", "C", "C", "C", "C", "C", "C", "Si", "Si", "Si", "Si", "Si", "Si", "Si", "Si", "C", "C", "C", "C", "C", "C", "C", "C", "Ti", "Ti", "Ti", "Ti", "Ti", "Ti", "Ti", "C", "Ge", "Ti", "Ti", "Ge", "Ge", "Ti", "Ti", "Ge", "Ge", "Ge", "Ti", "Ti", "Ti", "Ti", "Ti", "Ti", "Ti", "Ti", "Ge", "Ge", "Ge", "Ti", "Ti", "Ge", "Ge", "Ge", "Ti", "Ti", "Ti", "Ti", "Ti", "Ti"], "cartesian_positions_angstrom": [[-3.035, 12.22, -14.918], [1.371, 4.586, -14.917], [-3.125, 7.091, -14.638], [-1.292, 3.986, -14.386], [-4.888, 10.218, -14.387], [-0.022, 1.77, -14.389], [0.166, 6.925, -13.924], [-1.604, 9.994, -13.929], [2.568, 3.264, -12.958], [-3.261, 8.868, -12.481], [-1.651, 6.069, -12.486], [0.028, 8.896, -12.321], [-1.626, 11.852, -12.247], [1.761, 5.991, -12.241], [0.049, 3.517, -12.177], [1.531, 0.954, -12.177], [-1.584, 7.966, -10.467], [-0.026, 10.676, -10.411], [1.542, 7.961, -10.409], [-3.084, 10.664, -10.374], [0.002, 5.319, -10.374], [-0.016, 0.07, -10.302], [-1.486, 2.619, -10.299], [1.595, 2.698, -10.288], [-0.03, 8.864, -9.856], [-3.087, 8.874, -9.816], [-1.55, 6.211, -9.814], [-1.547, 11.562, -9.778], [1.547, 6.201, -9.776], [1.556, 0.906, -9.721], [0.023, 3.561, -9.72], [3.093, 3.564, -9.632], [-0.012, 8.875, -7.927], [-3.083, 8.878, -7.9], [-1.546, 6.214, -7.899], [-1.543, 11.553, -7.876], [1.542, 6.211, -7.875], [-4.605, 11.553, -7.837], [0.011, 3.558, -7.836], [3.084, 3.559, -7.783], [-3.088, 7.099, -7.298], [-1.542, 9.764, -7.293], [-0.007, 7.106, -7.293], [-4.612, 9.763, -7.265], [-1.542, 4.447, -7.264], [1.537, 4.453, -7.222], [-3.068, 12.427, -7.222], [0.014, 1.786, -7.216], [-3.07, 12.426, -5.331], [0.007, 1.781, -5.327], [-1.538, 9.764, -5.369], [-4.611, 9.764, -5.354], [-0.003, 7.108, -5.369], [-3.08, 7.102, -5.371], [1.536, 4.448, -5.331], [-1.541, 4.445, -5.353], [-1.532, 11.536, -4.726], [1.541, 0.884, -4.717], [-0.002, 8.88, -4.738], [-3.073, 8.876, -4.737], [1.534, 6.224, -4.726], [-1.54, 6.221, -4.737], [3.077, 3.553, -4.717], [-0.003, 3.559, -4.717], [-1.538, 11.543, -2.832], [1.538, 0.888, -2.832], [0.0, 8.879, -2.832], [-3.076, 8.879, -2.832], [1.538, 6.215, -2.832], [-1.538, 6.215, -2.832], [3.076, 3.552, -2.832], [0.0, 3.552, -2.832], [0.0, 10.655, -2.209], [-3.076, 10.655, -2.209], [-3.076, 5.327, -2.209], [-1.538, 7.991, -2.209], [-1.538, 2.664, -2.209], [0.0, 5.327, -2.209], [0.0, 0.0, -2.209], [1.538, 2.664, -2.209], [0.0, 10.655, -0.315], [-3.076, 10.655, -0.315], [-3.076, 5.327, -0.315], [-1.538, 7.991, -0.315], [-1.538, 2.664, -0.315], [0.0, 5.327, -0.315], [0.0, 0.0, -0.315], [1.538, 2.664, -0.315], [-1.538, 11.543, 0.315], [1.538, 0.888, 0.315], [0.0, 8.879, 0.315], [-3.076, 8.879, 0.315], [1.538, 6.215, 0.315], [-1.538, 6.215, 0.315], [3.076, 3.552, 0.315], [0.0, 3.552, 0.315], [-1.538, 11.543, 2.203], [1.538, 0.888, 2.203], [0.0, 8.879, 2.203], [-3.076, 8.879, 2.203], [1.538, 6.215, 2.203], [-1.538, 6.215, 2.203], [3.076, 3.552, 2.203], [0.0, 3.552, 2.203], [-3.076, 12.431, 2.826], [0.0, 1.776, 2.826], [-1.538, 9.767, 2.826], [-4.614, 9.767, 2.826], [0.0, 7.103, 2.826], [-3.076, 7.103, 2.826], [1.538, 4.44, 2.826], [-1.538, 4.44, 2.826], [-3.069, 12.434, 4.708], [0.002, 1.783, 4.715], [-1.534, 9.758, 4.718], [-4.605, 9.765, 4.715], [-0.007, 7.098, 4.73], [-3.078, 7.095, 4.729], [1.532, 4.446, 4.718], [-1.546, 4.441, 4.729], [-1.533, 11.537, 5.334], [1.548, 0.893, 5.339], [-0.004, 8.871, 5.369], [-3.071, 8.872, 5.358], [1.53, 6.214, 5.369], [-1.543, 6.211, 5.379], [3.074, 3.558, 5.334], [-0.004, 3.558, 5.358], [-1.526, 11.53, 7.204], [3.072, 3.565, 7.204], [1.558, 0.897, 7.212], [-0.009, 3.567, 7.244], [-3.065, 8.861, 7.244], [1.524, 6.221, 7.266], [-0.0, 8.861, 7.265], [-1.55, 6.206, 7.283], [0.008, 0.002, 7.765], [-3.062, 10.645, 7.842], [1.538, 2.677, 7.842], [-1.538, 2.661, 7.852], [-4.614, 7.989, 7.851], [-0.007, 5.326, 7.917], [-1.54, 7.982, 7.916], [1.529, 7.983, 7.911], [0.038, 0.019, 9.606], [-3.014, 10.605, 9.727], [1.528, 2.736, 9.727], [-0.005, 10.621, 9.741], [3.049, 5.335, 9.742], [-1.52, 7.958, 9.842], [-0.018, 5.355, 9.843], [1.518, 7.976, 9.844], [1.558, 0.897, 10.289], [3.125, 3.534, 10.345], [-1.526, 11.59, 10.344], [-3.101, 8.864, 10.445], [-0.022, 3.533, 10.447], [1.566, 6.201, 10.447], [0.005, 8.904, 10.447], [-1.584, 6.186, 10.505], [-3.076, 12.428, 11.7], [-4.722, 9.802, 11.834], [-0.017, 1.655, 11.835], [-1.148, 4.435, 12.244], [-2.874, 7.43, 12.242], [-0.753, 9.176, 12.44], [1.428, 5.39, 12.434], [1.523, 0.871, 12.989], [-3.308, 5.181, 13.455], [-2.957, 10.796, 13.891], [1.729, 2.679, 13.895], [-4.767, 8.496, 14.114], [-1.166, 2.263, 14.119], [-0.85, 6.599, 14.343], [-5.978, 10.743, 14.525], [0.377, 4.584, 14.858], [-1.985, 8.671, 14.857], [-3.708, 12.053, 15.951], [-2.346, 4.103, 15.597], [-3.766, 6.55, 15.595], [-1.515, 10.809, 16.475], [0.186, 2.53, 16.491], [-3.859, 9.531, 16.49], [2.464, 3.92, 16.477], [0.04, 5.444, 17.263], [-1.406, 7.942, 17.259], [-6.086, 10.679, 17.368], [-4.161, 7.435, 17.988], [-1.778, 3.313, 17.992], [-3.757, 12.022, 18.576], [-2.972, 5.373, 18.67], [-2.525, 9.867, 18.822], [1.148, 3.511, 18.827], [-0.662, 6.706, 19.346], [-5.298, 9.338, 19.456], [-0.702, 1.373, 19.457], [1.508, 5.659, 20.263], [-2.825, 7.701, 20.287], [-0.882, 4.336, 20.292], [-0.488, 9.112, 20.259]]}, "structure_relaxed_in_r2scan": {"lattice_angstrom": [[4.614, 2.664, 0.0], [-6.152, 10.655, 0.0], [0.175, -1.686, 36.335]], "species": ["Ti", "Ti", "Ge", "Ge", "Ge", "Ti", "Ge", "Ge", "Ge", "Ti", "Ti", "Ti", "Ti", "Ti", "Ti", "Ti", "Si", "Si", "Si", "Si", "Si", "Si", "Si", "Si", "C", "C", "C", "C", "C", "C", "C", "C", "Si", "Si", "Si", "Si", "Si", "Si", "Si", "Si", "C", "C", "C", "C", "C", "C", "C", "C", "Si", "Si", "Si", "Si", "Si", "Si", "Si", "Si", "C", "C", "C", "C", "C", "C", "C", "C", "Si", "Si", "Si", "Si", "Si", "Si", "Si", "Si", "C", "C", "C", "C", "C", "C", "C", "C", "Si", "Si", "Si", "Si", "Si", "Si", "Si", "Si", "C", "C", "C", "C", "C", "C", "C", "C", "Si", "Si", "Si", "Si", "Si", "Si", "Si", "Si", "C", "C", "C", "C", "C", "C", "C", "C", "Si", "Si", "Si", "Si", "Si", "Si", "Si", "Si", "C", "C", "C", "C", "C", "C", "C", "C", "Si", "Si", "Si", "Si", "Si", "Si", "Si", "Si", "C", "C", "C", "C", "C", "C", "C", "C", "Si", "Si", "Si", "Si", "Si", "Si", "Si", "Si", "C", "C", "C", "C", "C", "C", "C", "C", "Ti", "Ti", "Ti", "Ti", "Ti", "Ti", "Ti", "C", "Ge", "Ti", "Ti", "Ge", "Ge", "Ti", "Ti", "Ge", "Ge", "Ge", "Ti", "Ti", "Ti", "Ti", "Ti", "Ti", "Ti", "Ti", "Ge", "Ge", "Ge", "Ti", "Ti", "Ge", "Ge", "Ge", "Ti", "Ti", "Ti", "Ti", "Ti", "Ti"], "cartesian_positions_angstrom": [[-3.03, 12.224, -14.93], [1.381, 4.584, -14.93], [-3.118, 7.082, -14.652], [-1.29, 3.974, -14.409], [-4.894, 10.217, -14.408], [-0.088, 1.727, -14.371], [0.146, 6.925, -13.984], [-1.618, 9.982, -13.985], [2.527, 3.236, -12.96], [-3.248, 8.875, -12.488], [-1.629, 6.07, -12.489], [0.018, 8.89, -12.308], [-1.635, 11.832, -12.245], [1.739, 5.988, -12.244], [0.03, 3.556, -12.177], [1.556, 0.913, -12.177], [-1.587, 7.963, -10.476], [-0.014, 10.68, -10.432], [1.552, 7.967, -10.432], [-3.08, 10.637, -10.379], [-0.019, 5.334, -10.379], [-0.026, 0.057, -10.31], [-1.501, 2.614, -10.31], [1.61, 2.706, -10.326], [-0.023, 8.867, -9.846], [-3.083, 8.867, -9.778], [-1.553, 6.216, -9.777], [-1.548, 11.556, -9.773], [1.544, 6.201, -9.773], [1.556, 0.91, -9.74], [0.027, 3.557, -9.74], [3.093, 3.562, -9.634], [-0.008, 8.875, -7.93], [-3.078, 8.874, -7.889], [-1.544, 6.216, -7.888], [-1.541, 11.547, -7.878], [1.54, 6.211, -7.878], [-4.604, 11.552, -7.851], [0.013, 3.557, -7.851], [3.084, 3.557, -7.791], [-3.087, 7.097, -7.28], [-1.537, 9.763, -7.28], [-0.004, 7.106, -7.28], [-4.612, 9.766, -7.261], [-1.538, 4.442, -7.261], [1.538, 4.45, -7.222], [-3.068, 12.426, -7.222], [0.016, 1.786, -7.221], [-3.071, 12.426, -5.336], [0.008, 1.781, -5.334], [-1.535, 9.764, -5.367], [-4.612, 9.764, -5.355], [-0.002, 7.107, -5.367], [-3.081, 7.101, -5.368], [1.536, 4.447, -5.336], [-1.539, 4.443, -5.355], [-1.533, 11.538, -4.725], [1.541, 0.884, -4.717], [-0.001, 8.878, -4.734], [-3.073, 8.877, -4.735], [1.536, 6.223, -4.725], [-1.539, 6.219, -4.735], [3.078, 3.553, -4.718], [-0.002, 3.556, -4.717], [-1.538, 11.543, -2.832], [1.538, 0.888, -2.832], [0.0, 8.879, -2.832], [-3.076, 8.879, -2.832], [1.538, 6.215, -2.832], [-1.538, 6.215, -2.832], [3.076, 3.552, -2.832], [0.0, 3.552, -2.832], [0.0, 10.655, -2.209], [-3.076, 10.655, -2.209], [-3.076, 5.327, -2.209], [-1.538, 7.991, -2.209], [-1.538, 2.664, -2.209], [0.0, 5.327, -2.209], [0.0, 0.0, -2.209], [1.538, 2.664, -2.209], [0.0, 10.655, -0.315], [-3.076, 10.655, -0.315], [-3.076, 5.327, -0.315], [-1.538, 7.991, -0.315], [-1.538, 2.664, -0.315], [0.0, 5.327, -0.315], [0.0, 0.0, -0.315], [1.538, 2.664, -0.315], [-1.538, 11.543, 0.315], [1.538, 0.888, 0.315], [0.0, 8.879, 0.315], [-3.076, 8.879, 0.315], [1.538, 6.215, 0.315], [-1.538, 6.215, 0.315], [3.076, 3.552, 0.315], [0.0, 3.552, 0.315], [-1.538, 11.543, 2.203], [1.538, 0.888, 2.203], [0.0, 8.879, 2.203], [-3.076, 8.879, 2.203], [1.538, 6.215, 2.203], [-1.538, 6.215, 2.203], [3.076, 3.552, 2.203], [0.0, 3.552, 2.203], [-3.076, 12.431, 2.826], [0.0, 1.776, 2.826], [-1.538, 9.767, 2.826], [-4.614, 9.767, 2.826], [0.0, 7.103, 2.826], [-3.076, 7.103, 2.826], [1.538, 4.44, 2.826], [-1.538, 4.44, 2.826], [-3.078, 12.428, 4.71], [-0.006, 1.778, 4.717], [-1.542, 9.753, 4.72], [-4.614, 9.759, 4.717], [-0.013, 7.095, 4.732], [-3.084, 7.09, 4.729], [1.524, 4.442, 4.72], [-1.553, 4.438, 4.729], [-1.543, 11.531, 5.331], [1.537, 0.887, 5.335], [-0.01, 8.867, 5.366], [-3.081, 8.866, 5.353], [1.523, 6.211, 5.366], [-1.55, 6.207, 5.375], [3.064, 3.551, 5.331], [-0.013, 3.553, 5.353], [-1.545, 11.517, 7.207], [3.052, 3.556, 7.207], [1.533, 0.883, 7.212], [-0.028, 3.558, 7.242], [-3.083, 8.849, 7.242], [1.509, 6.215, 7.27], [-0.014, 8.852, 7.269], [-1.564, 6.198, 7.284], [-0.016, -0.012, 7.769], [-3.086, 10.633, 7.834], [1.516, 2.664, 7.834], [-1.556, 2.651, 7.853], [-4.632, 7.979, 7.853], [-0.024, 5.317, 7.91], [-1.558, 7.972, 7.91], [1.516, 7.978, 7.917], [-0.006, -0.006, 9.616], [-3.054, 10.584, 9.712], [1.49, 2.715, 9.712], [-0.022, 10.604, 9.749], [3.024, 5.33, 9.749], [-1.542, 7.955, 9.84], [-0.031, 5.338, 9.841], [1.512, 7.973, 9.864], [1.522, 0.876, 10.27], [3.081, 3.518, 10.321], [-1.562, 11.56, 10.321], [-3.13, 8.851, 10.434], [-0.049, 3.514, 10.433], [1.534, 6.186, 10.434], [-0.024, 8.886, 10.433], [-1.58, 6.189, 10.521], [-3.085, 12.422, 11.65], [-4.775, 9.799, 11.841], [-0.048, 1.614, 11.841], [-0.992, 4.504, 12.315], [-2.741, 7.532, 12.312], [-0.612, 9.157, 12.476], [1.48, 5.534, 12.474], [1.565, 0.897, 12.969], [-3.173, 5.263, 13.532], [-2.893, 10.81, 13.881], [1.769, 2.733, 13.882], [-4.691, 8.564, 14.138], [-1.073, 2.299, 14.14], [-0.768, 6.652, 14.401], [-5.903, 10.791, 14.568], [0.448, 4.631, 14.895], [-1.911, 8.716, 14.893], [-3.658, 12.086, 15.908], [-2.272, 4.121, 15.636], [-3.712, 6.615, 15.636], [-1.46, 10.864, 16.478], [0.252, 2.558, 16.518], [-3.803, 9.582, 16.517], [2.534, 3.947, 16.479], [0.103, 5.456, 17.311], [-1.368, 8.003, 17.31], [-6.037, 10.713, 17.402], [-4.112, 7.46, 18.009], [-1.739, 3.352, 18.01], [-3.725, 12.047, 18.541], [-2.917, 5.411, 18.721], [-2.472, 9.931, 18.86], [1.221, 3.535, 18.861], [-0.612, 6.742, 19.354], [-5.248, 9.374, 19.47], [-0.65, 1.411, 19.469], [1.559, 5.708, 20.288], [-2.781, 7.744, 20.295], [-0.828, 4.361, 20.296], [-0.421, 9.138, 20.287]]}}], "notes_on_the_results": {"notes": ["the search could add or remove atoms at the chemical potentials given, as if from a reservoir, and the interface energy includes what that gained; had the two crystals been their only source, with pure elements left over, the same cells would give 2.50 J/m², or less if those elements reacted in turn"]}, "run_times": ["structure search with the learned potential PET-MAD (200 atoms): 784 s on 16 vCPUs (AMD EPYC).", "r²SCAN relaxation in our DFT code (200 atoms): 270 s on 16 vCPUs (AMD EPYC).", "r²SCAN single point in our DFT code (200 atoms): 1,191 s on 16 vCPUs (AMD EPYC)."]}